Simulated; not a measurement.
{"series": "added I (5/4 for each (1×1) cell), on bare (100) faces of the class: group IV", "what_changes": "the material, and with it the slab's cell and thickness", "about": "These values are gathered from the members' own records, and the series may have further members that aren't given here. A pair of members is compared in the methods that have both. The methods disagree on it if two put it in opposite orders, each by more than any stated margin, and it's otherwise too close to tell if one is within that margin. Signs are counted likewise. A percentage is null where the mean size is within the margin. Agreement between methods doesn't show that they're right.", "quantities": [{"quantity": "the mean energy of 1/2 I₂(g) → I(surface), in eV", "methods_and_checks": ["r²SCAN+rVV10, on the lowest structures that a search on learned potentials and DFT's relaxations found. A mean or a change counts from the starting surface. RPBE, rev-vdW-DF2 and HSE06 are single points on the r²SCAN+rVV10 structures and lattice, and of those only rev-vdW-DF2 has dispersion. The cell keeps the untreated lattice, so a modified layer can be strained. Energies have no zero-point, thermal or spin–orbit terms, and none is a barrier. Against measurements, r²SCAN+rVV10 overbound atoms on metals by a mean 12% of their bonds (28% for halogens), where RPBE erred by 5%, and its shifts of levels were off by 38%. Both missed our marks. No binding energy was checked on a semiconductor."], "members": [{"member": "bare Ge(100), with buckled dimers (p(2×2)), at 7.8 per nm²", "note": "Back bonds broken in the cell: 6. Added atoms that lie beneath a neighbour: 0. Atoms other than H, N, O, S and halogens that lie over 1.2 Å from the starting places that they best match: 3 Ge (up to 4.6 Å; 2 lifted by over 1.5 Å, and at most 2.2). New bonds among the surface's own atoms: 3 Ge–Ge.", "r²SCAN+rVV10": -1.29, "RPBE": -0.73, "rev-vdW-DF2": -1.16, "HSE06": -1.01}, {"member": "bare Si(100), with buckled dimers (p(2×2)), at 8.5 per nm²", "note": "Back bonds broken in the cell: 4. Added atoms that lie beneath a neighbour: 0. Atoms other than H, N, O, S and halogens that lie over 1.2 Å from the starting places that they best match: 6 Si (up to 4.0 Å; 1 lifted by over 1.5 Å, and at most 2.4). New bonds among the surface's own atoms: 2 Si–Si. DFT also reached a lower structure, which doesn't count, as I₂ had come off it. The lowest that doesn't count lies 1.14 eV a cell below this one (8% of the first reaction's size).", "r²SCAN+rVV10": -1.46, "RPBE": -0.86, "rev-vdW-DF2": -1.33, "HSE06": -1.19}], "agreement": {"margin": 0.03, "all methods": {"on_each_member's_sign": {"agree": 2, "disagree": 0}, "on_each_pair's_order": {"agree": 1, "disagree": 0}}, "RPBE against r²SCAN+rVV10": {"on_each_member's_sign": {"agree": 2, "disagree": 0}, "on_each_pair's_order": {"agree": 1, "disagree": 0}, "mean_difference": 0.58, "mean_absolute_difference_as_percent_of_the_mean_size": 42.2, "mean_absolute_difference_in_changes_between_members_as_percent_of_their_mean_size": 23.5}, "rev-vdW-DF2 against r²SCAN+rVV10": {"on_each_member's_sign": {"agree": 2, "disagree": 0}, "on_each_pair's_order": {"agree": 1, "disagree": 0}, "mean_difference": 0.13, "mean_absolute_difference_as_percent_of_the_mean_size": 9.5, "mean_absolute_difference_in_changes_between_members_as_percent_of_their_mean_size": 0.0}, "HSE06 against r²SCAN+rVV10": {"on_each_member's_sign": {"agree": 2, "disagree": 0}, "on_each_pair's_order": {"agree": 1, "disagree": 0}, "mean_difference": 0.275, "mean_absolute_difference_as_percent_of_the_mean_size": 20.0, "mean_absolute_difference_in_changes_between_members_as_percent_of_their_mean_size": 5.9}}}, {"quantity": "the rise of the vacuum level over the slab's inside, in eV", "methods_and_checks": ["r²SCAN+rVV10, on the lowest structures that a search on learned potentials and DFT's relaxations found. A mean or a change counts from the starting surface. RPBE, rev-vdW-DF2 and HSE06 are single points on the r²SCAN+rVV10 structures and lattice, and of those only rev-vdW-DF2 has dispersion. The cell keeps the untreated lattice, so a modified layer can be strained. Energies have no zero-point, thermal or spin–orbit terms, and none is a barrier. Against measurements, r²SCAN+rVV10 overbound atoms on metals by a mean 12% of their bonds (28% for halogens), where RPBE erred by 5%, and its shifts of levels were off by 38%. Both missed our marks. No binding energy was checked on a semiconductor. A rebuilt layer's shift of levels depends on the structure that its search ended in, which all the methods share. In 76 such layers a second search moved it by a mean 22% (0.24 eV) in r²SCAN+rVV10, and by up to 2 eV, with a change of sign. It moved 78 plain overlayers' shifts by a mean 4%, and seven of those by 0.05 to 0.5 eV."], "members": [{"member": "bare Ge(100), with buckled dimers (p(2×2)), at 7.8 per nm²", "r²SCAN+rVV10": 0.89, "RPBE": 0.9, "rev-vdW-DF2": 0.91, "HSE06": 1.02}, {"member": "bare Si(100), with buckled dimers (p(2×2)), at 8.5 per nm²", "r²SCAN+rVV10": 0.43, "RPBE": 0.39, "rev-vdW-DF2": 0.43, "HSE06": 0.52}], "agreement": {"margin": 0.03, "all methods": {"on_each_member's_sign": {"agree": 2, "disagree": 0}, "on_each_pair's_order": {"agree": 1, "disagree": 0}}, "RPBE against r²SCAN+rVV10": {"on_each_member's_sign": {"agree": 2, "disagree": 0}, "on_each_pair's_order": {"agree": 1, "disagree": 0}, "mean_difference": -0.015, "mean_absolute_difference_as_percent_of_the_mean_size": 3.8, "mean_absolute_difference_in_changes_between_members_as_percent_of_their_mean_size": 10.9}, "rev-vdW-DF2 against r²SCAN+rVV10": {"on_each_member's_sign": {"agree": 2, "disagree": 0}, "on_each_pair's_order": {"agree": 1, "disagree": 0}, "mean_difference": 0.01, "mean_absolute_difference_as_percent_of_the_mean_size": 1.5, "mean_absolute_difference_in_changes_between_members_as_percent_of_their_mean_size": 4.3}, "HSE06 against r²SCAN+rVV10": {"on_each_member's_sign": {"agree": 2, "disagree": 0}, "on_each_pair's_order": {"agree": 1, "disagree": 0}, "mean_difference": 0.11, "mean_absolute_difference_as_percent_of_the_mean_size": 16.7, "mean_absolute_difference_in_changes_between_members_as_percent_of_their_mean_size": 8.7}}}]}